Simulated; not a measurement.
{"formula": "InAsS3", "space_group": "Pnma", "property": "surface energy and band edges", "of": {"face": "(1 0 3)", "termination": "S, with As at 0.25 Å, S at 2.07 Å, 2 S at 2.22 Å, InS2 at 2.55 Å and As at 3.46 Å beneath it as cut"}, "method": {"name": "r²SCAN+rVV10 on a slab, with HSE06 for the band edges that are marked so", "program": "dft", "known_error": "In our tests on ten faces, ionisation energies were on average 0.4 eV off in HSE06 and 0.8 in r²SCAN, and up to 1.1 and 1.7 too low (MgO), and seven faces' affinities 0.3 and 0.4 eV off on average, and up to 0.9 and 1.2; the surface energy is untested."}, "notes": ["The band edges are the crystal's own, and leave out the face's states in the gap.", "Layers, chains or molecules can stay where the learned potential left them, with forces under the limit, so the outer atoms' moves are unsure.", "The cut isn't flat, but goes round some atoms.", "The cut breaks no bond between nearest neighbours.", "The slab is bare and stoichiometric. A learned potential (PET-OMat) chose its cut and starting positions, from which r²SCAN+rVV10 relaxed it, with its middle held. A reconstruction may have been missed.", "The remaining notes are on the crystal's structure and ground state.", "The gap in r²SCAN+rVV10 is typically 20 to 30% too narrow, by our tests."], "structure": {"cell": {"a": 9.501, "b": 3.68, "c": 13.216}, "sites": [["In", "4c", 0.1467, 0.25, 0.0414], ["As", "4c", 0.0479, 0.25, 0.634], ["S", "4c", 0.0011, 0.25, 0.8794], ["S", "4c", 0.1583, 0.25, 0.4807], ["S", "4c", 0.3162, 0.25, 0.2001]], "relaxed_in": "r²SCAN+rVV10", "starting_structure": "a guess, made by putting other elements into another crystal's structure, and relaxing or resizing it with learned potentials", "slab": {"atoms": 100, "thickness_A": 20.0, "surface_cell": {"a": 3.68, "b": 31.42, "gamma": 90.0}}}, "values": {"surface_energy_J_per_m2": 0.24, "ionisation_energy_eV": 6.0, "electron_affinity_eV": 4.89, "ionisation_energy_hse06_eV": 6.29, "electron_affinity_hse06_eV": 4.63, "gap_at_face_eV": 0.43, "filled_surface_states_above_valence_top_eV": 0.19, "empty_surface_states_below_conduction_bottom_eV": 0.48, "tensile_surface_stress_averaged_over_directions_N_per_m": 0.3, "outer_atoms_move_out_from_slab_middle_A": {"S": 0.32}}, "ground_state": {"method": "r²SCAN+rVV10", "program": "dft", "energy_above_hull_meV_per_atom": 43, "magnetic_order": "none"}, "notes_on_the_results": {"notes": ["The remaining notes are on the crystal's structure and ground state.", "An estimate puts this formula's other structure higher. It rests on a stored DFT result in the DFT code's r²SCAN, shifted by a fit to the scale of the DFT code's r²SCAN+rVV10. Only the shift depends on a structure that a learned potential relaxed."]}, "run_times": {"this_property": ["The learned potential PET-OMat, first guess at the structure, which DFT may not use (20 atoms): 12 s on 4 vCPUs (AMD EPYC).", "The learned potential PET-OMat, screening and relaxations of candidate slabs, 3 runs (at most 128 atoms): from 1.9 min (1 face) to 5.9 min (13 faces) on 16 vCPUs (AMD EPYC), summing to 9.8 min.", "r²SCAN+rVV10 relaxation in a fixed cell, 6 runs (cell with vacuum): from 20 s (20 atoms, 10 k-points, 7 steps) to 1.9 min (100 atoms, 6 k-points, 8 steps) on 16 vCPUs (AMD EPYC), summing to 5.2 min.", "r²SCAN+rVV10 single point, 3 runs (20 atoms): from 16 s (36 k-points) to 27 s (18 k-points, cell with vacuum) on 4 vCPUs (AMD EPYC), summing to 62 s.", "r²SCAN+rVV10 single point, 9 runs: from 11 s (20 atoms, 72 k-points) to 77 s (100 atoms, 8 k-points, cell with vacuum) on 16 vCPUs (AMD EPYC), summing to 4.4 min.", "r²SCAN+rVV10 single point with band energies, 3 runs (cell with vacuum): from 40 s (40 atoms, 18 k-points, bands at 21 k-points) to 2.5 min (100 atoms, 8 k-points, bands at 15 k-points) on 16 vCPUs (AMD EPYC), summing to 4.6 min.", "r²SCAN+rVV10 single point with band energies, 2 runs (20 atoms, bands at 1 k-point): 15 s (24 k-points) and 18 s (32 k-points) on 4 vCPUs (AMD EPYC).", "HSE06 single point with band energies (20 atoms, 32 k-points, bands at 4 k-points): 33 s on 32 vCPUs (AMD EPYC).", "HSE06 single point, 3 runs (cell with vacuum): from 24 s (20 atoms, 8 k-points) to 4.3 min (60 atoms, 5 k-points) on 16 vCPUs (AMD EPYC), summing to 6.2 min.", "Together these used 8.5 vCPU-hours.", "These runs were for 3 cuts of its faces together."]}}